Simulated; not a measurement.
{"material": "amorphous SiO₂/largely crystalline HfO₂ with an oxide layer of Pa", "family": "dipole layers between amorphous silica and largely crystalline hafnia", "design": {"dopant": "Pa", "codopant": null, "share": 50}, "added_cations_1e14_per_cm2": {"Pa": 7.26}, "method": "Learned potentials made this structure. NEP89 quenched the two films, and PET-MAD relaxed them, and then, with every mass set to 25 u, melted the middle of the stack at 5000 K, held it at 3200 K for 4.5 ps, cooled it to 1400 K in 9 ps and then to 100 K, and relaxed it. r²SCAN at 500 eV (PAW, Γ point, dipole correction) then relaxed it for up to 12 steps, towards 0.12 eV/Å. Atoms tagged 0 stayed where the potentials put them, and those tagged 2 moved as one body. The undoped stacks' and crystalline oxides' values were calculated beforehand in the DFT code, with the same PAW files. A threshold shift is the vacuum step of a blank, which is the same stack with a layer of HfO₂, less this stack's.", "check_against_measurements": "This method missed its check: for six elements, differences between mean shifts were 0.32 V off, where 0.25 was allowed and predicting no change gives 0.44. That supports a large change's direction, and not its size. The other quantities are unchecked. No measured shift was compared for Pa.", "limits": "There is no silicon channel, gate metal or fixed charge, and the layer was put at the interface by hand. The potentials have no explicit long-range electrostatics. PET-MAD's energies favour large dipoles more than r²SCAN's do, so it probably exaggerates differences between layers. The slab's free faces can set its gap. The melt's height is fixed by an assumed volume for each oxide, which the added thickness mostly repeats.", "note": "This is one small glass. Its step scatters from glass to glass by 0.6 to 1.2 V, depending on the layer, so only the mean of many is a prediction. A state's shares are as the DFT code divides it among the atoms, and another division would give other shares.", "zero_of_the_shifts": "The blank only adds HfO₂ to HfO₂, which should shift nothing, yet its vacuum step lies 0.26 ± 0.05 V from that of the stack with no layer, for an unknown cause. So the zero of these shifts is unsure by about that much, and those from the blank were mostly more negative than the measured ones.", "threshold_shift_of_all_cells_V": {"mean": -0.263, "standard_error": 0.056, "cells": 127, "mean_from_the_stack_with_no_layer": 0.001}, "r2SCAN": {"vacuum_step_hafnia_less_silica_eV": -1.124, "slab_gap_eV": 2.706, "highest_filled_state_shares": {"O": 0.93, "Si": 0.0, "Hf": 0.03, "Pa": 0.04}, "lowest_empty_state_shares": {"O": 0.1, "Si": 0.0, "Hf": 0.0, "Pa": 0.89}, "threshold_shift_V": -0.468, "largest_force_left_eV_per_angstrom": 1.006, "dopants": {"Pa": {"effective_coordination_number": 5.32, "oxygen_bond_angstrom": 2.17, "share_of_its_oxygens_on_Si": 0.32, "share_of_its_oxygens_on_Hf": 0.51}}, "Si_O_Si_bridges": 43, "oxygens_on_one_Si": 10, "O_O_bonds": 0}, "structure_from_the_learned_potentials": {"cell_angstrom": [10.5, 10.5, 30.0], "elements": "O O O Si O O Si O O Si Si Si O O Si Si O Si O Si O Si Si Si O O Si O Si O O O Si Si O O Si O O Si O O Si O O O O O O O O O O Si O Si Si O O Si O O O O O O O O Si O O O O O O O Hf Hf Hf Hf Hf Hf O Hf O Hf O O O O Hf O Hf O O O Hf O O Hf O O O O O O Hf Hf O O O O Hf Hf O O O O O O O O O O Hf O O O O O Hf Hf Hf Hf O Hf O Hf O O O O O Hf O O O O O O O O Pa O O O O Pa Pa Pa O Pa Pa Pa O O O O O O Pa O", "tags": "1001000010000011101111011111001000101000010000101111001100011000011101012112222121111112122211222211221111112121212121112122212122112222121212211111111111111111111111111111", "positions_angstrom": [[2.374, 2.228, 16.128], [1.394, 6.51, 7.641], [8.62, 4.161, 5.383], [10.488, 6.834, 11.442], [8.257, 10.079, 8.923], [5.277, 7.773, 5.855], [3.845, 8.242, 6.423], [9.301, 0.424, 6.822], [4.689, 8.434, 10.289], [4.896, 7.31, 9.134], [1.675, 0.043, 9.009], [8.517, 4.153, 8.511], [9.757, 8.275, 7.555], [2.667, 0.768, 7.972], [7.494, 0.736, 9.868], [7.68, 2.216, 12.315], [6.549, 7.641, 14.872], [6.628, 7.547, 6.709], [4.554, 5.893, 9.849], [1.733, 1.182, 12.075], [4.198, 2.029, 10.182], [6.112, 8.955, 14.001], [4.367, 3.67, 6.426], [5.298, 9.544, 11.307], [1.599, 10.423, 13.186], [8.219, 3.815, 12.106], [7.888, 5.255, 11.364], [0.27, 8.335, 12.015], [2.022, 5.938, 6.258], [6.277, 7.185, 8.276], [8.934, 6.401, 11.794], [3.202, 4.806, 6.292], [3.911, 0.792, 6.961], [8.727, 9.536, 7.473], [6.702, 2.162, 9.458], [3.847, 7.892, 8.027], [0.699, 9.021, 13.417], [3.892, 2.138, 6.003], [4.679, 3.568, 8.015], [0.535, 7.675, 8.361], [0.061, 2.708, 6.552], [8.347, 1.283, 11.152], [7.195, 4.681, 6.054], [7.486, 8.92, 6.641], [1.434, 8.998, 8.605], [0.747, 5.16, 5.541], [3.971, 4.452, 14.579], [3.81, 9.864, 6.18], [0.142, 7.018, 9.818], [6.382, 10.259, 10.406], [4.864, 1.675, 15.34], [3.063, 1.987, 12.676], [7.202, 4.192, 7.592], [10.064, 4.243, 6.203], [6.009, 8.626, 12.45], [4.797, 5.393, 11.409], [5.148, 2.332, 8.944], [7.341, 6.294, 5.992], [0.371, 0.977, 8.808], [4.506, 2.125, 11.799], [1.897, 0.408, 10.625], [2.702, 7.331, 5.669], [9.688, 4.899, 7.654], [8.979, 2.593, 8.628], [5.714, 4.137, 5.576], [3.951, 6.37, 12.399], [4.424, 3.878, 11.723], [9.982, 2.806, 15.565], [9.943, 1.676, 7.676], [2.963, 4.792, 17.302], [5.21, 1.019, 7.957], [4.456, 0.219, 12.011], [10.009, 0.727, 24.617], [3.698, 6.902, 15.904], [6.427, 9.47, 21.052], [1.26, 3.12, 22.601], [3.012, 4.537, 23.082], [1.259, 1.875, 24.188], [8.265, 7.119, 24.192], [1.339, 2.854, 20.519], [6.511, 4.538, 23.081], [6.366, 5.46, 18.809], [9.908, 9.527, 14.232], [8.133, 8.366, 20.563], [10.105, 4.306, 20.922], [10.127, 5.552, 19.086], [6.622, 7.01, 20.282], [8.271, 8.369, 22.609], [6.542, 4.156, 20.951], [1.261, 5.648, 22.801], [10.012, 9.783, 23.095], [1.263, 8.369, 22.608], [2.964, 5.5, 19.25], [10.02, 9.493, 20.968], [10.015, 8.416, 24.571], [3.011, 8.418, 24.565], [8.261, 1.872, 24.187], [3.009, 3.17, 24.557], [9.746, 6.064, 17.195], [3.095, 0.216, 19.165], [10.01, 3.168, 24.562], [4.76, 0.399, 22.798], [6.846, 1.773, 20.026], [8.86, 8.943, 16.574], [8.944, 5.372, 14.534], [2.812, 4.316, 20.925], [4.813, 8.099, 20.505], [0.647, 2.711, 17.15], [4.762, 5.652, 22.794], [10.072, 1.687, 20.792], [6.508, 3.169, 24.552], [4.718, 4.183, 19.137], [3.009, 9.786, 23.091], [6.427, 0.386, 18.465], [3.016, 5.975, 24.61], [6.962, 6.926, 17.476], [8.263, 0.396, 22.802], [3.072, 7.024, 20.758], [8.101, 9.77, 19.087], [9.507, 2.478, 18.542], [3.01, 0.729, 24.613], [4.698, 1.538, 18.598], [1.258, 0.397, 22.804], [4.758, 3.125, 22.598], [6.51, 9.786, 23.09], [4.787, 9.434, 18.977], [6.512, 5.975, 24.609], [4.621, 9.282, 14.634], [8.266, 3.12, 22.6], [8.263, 5.648, 22.798], [8.403, 3.124, 20.411], [4.996, 2.728, 20.441], [4.759, 1.875, 24.182], [4.764, 7.122, 24.188], [10.011, 5.973, 24.614], [10.012, 4.535, 23.086], [1.116, 4.098, 18.832], [1.262, 7.12, 24.193], [7.112, 10.171, 14.304], [6.513, 8.417, 24.562], [3.02, 9.543, 20.901], [4.762, 8.374, 22.606], [6.508, 0.729, 24.611], [1.278, 8.126, 20.478], [1.638, 7.988, 14.232], [8.216, 4.946, 9.83], [6.391, 5.678, 11.657], [1.309, 9.518, 19.008], [6.079, 2.138, 12.347], [6.198, 9.62, 16.881], [0.574, 2.277, 12.425], [3.158, 1.732, 20.648], [3.29, 0.482, 15.065], [8.438, 1.994, 13.717], [7.595, 1.214, 17.062], [1.351, 6.704, 18.992], [9.749, 7.102, 20.3], [10.028, 0.366, 19.019], [8.724, 0.421, 15.46], [2.678, 6.003, 14.038], [3.216, 10.115, 16.92], [8.508, 7.066, 15.886], [10.14, 3.871, 13.703], [4.338, 3.55, 16.481], [4.576, 6.759, 18.732], [0.847, 5.713, 12.276], [8.224, 4.72, 19.102], [6.083, 4.515, 16.973], [1.514, 1.583, 18.801], [0.016, 0.695, 16.894], [4.968, 8.098, 16.77], [1.21, 4.735, 14.848]]}, "structure_after_r2SCAN": {"cell_angstrom": [10.5, 10.5, 30.0], "elements": "O O O Si O O Si O O Si Si Si O O Si Si O Si O Si O Si Si Si O O Si O Si O O O Si Si O O Si O O Si O O Si O O O O O O O O O O Si O Si Si O O Si O O O O O O O O Si O O O O O O O Hf Hf Hf Hf Hf Hf O Hf O Hf O O O O Hf O Hf O O O Hf O O Hf O O O O O O Hf Hf O O O O Hf Hf O O O O O O O O O O Hf O O O O O Hf Hf Hf Hf O Hf O Hf O O O O O Hf O O O O O O O O Pa O O O O Pa Pa Pa O Pa Pa Pa O O O O O O Pa O", "tags": "1001000010000011101111011111001000101000010000101111001100011000011101012112222121111112122211222211221111112121212121112122212122112222121212211111111111111111111111111111", "positions_angstrom": [[3.006, 1.752, 15.778], [1.394, 6.51, 7.641], [8.62, 4.161, 5.383], [10.562, 6.685, 11.404], [8.257, 10.079, 8.923], [5.277, 7.773, 5.855], [3.845, 8.242, 6.423], [9.301, 0.424, 6.822], [4.727, 8.361, 10.339], [4.896, 7.31, 9.134], [1.675, 0.043, 9.009], [8.517, 4.153, 8.511], [9.757, 8.275, 7.555], [2.667, 0.768, 7.972], [7.428, 0.69, 9.863], [7.693, 2.204, 12.302], [7.141, 7.178, 14.617], [6.628, 7.547, 6.709], [4.611, 5.904, 9.881], [2.027, 0.91, 12.042], [4.242, 2.092, 10.237], [6.681, 8.489, 13.77], [4.367, 3.67, 6.426], [5.488, 9.32, 11.384], [2.052, 10.096, 13.058], [8.377, 3.715, 11.981], [7.953, 5.193, 11.366], [0.438, 8.165, 11.984], [2.022, 5.938, 6.258], [6.277, 7.185, 8.276], [8.977, 6.358, 11.795], [3.202, 4.806, 6.292], [3.911, 0.792, 6.961], [8.727, 9.536, 7.473], [6.702, 2.148, 9.448], [3.847, 7.892, 8.027], [0.95, 8.858, 13.342], [3.892, 2.138, 6.003], [4.679, 3.568, 8.015], [0.535, 7.675, 8.361], [0.061, 2.708, 6.552], [8.266, 1.168, 11.18], [7.195, 4.681, 6.054], [7.486, 8.92, 6.641], [1.434, 8.998, 8.605], [0.747, 5.16, 5.541], [4.412, 4.405, 14.396], [3.81, 9.864, 6.18], [0.145, 6.954, 9.787], [6.222, 10.316, 10.407], [5.468, 1.324, 15.048], [3.33, 1.757, 12.638], [7.202, 4.192, 7.592], [10.064, 4.243, 6.203], [6.497, 8.326, 12.182], [4.819, 5.55, 11.453], [5.148, 2.332, 8.944], [7.341, 6.294, 5.992], [0.371, 0.977, 8.808], [4.526, 2.538, 11.773], [2.124, 0.27, 10.56], [2.702, 7.331, 5.669], [9.688, 4.899, 7.654], [8.979, 2.593, 8.628], [5.714, 4.137, 5.576], [4.061, 6.528, 12.494], [4.117, 4.106, 11.724], [10.422, 2.265, 15.262], [9.943, 1.676, 7.676], [3.482, 4.407, 16.851], [5.21, 1.019, 7.957], [4.727, -0.312, 12.513], [10.54, 0.073, 24.228], [3.826, 6.805, 15.827], [6.967, 8.896, 20.553], [1.791, 2.466, 22.212], [3.544, 3.883, 22.693], [1.791, 1.221, 23.8], [8.797, 6.465, 23.803], [1.825, 2.191, 20.122], [7.043, 3.884, 22.692], [6.852, 4.869, 18.519], [10.272, 9.784, 13.898], [8.701, 7.545, 20.2], [10.674, 3.641, 20.569], [10.702, 4.789, 18.707], [7.072, 6.329, 20.088], [8.802, 7.715, 22.22], [6.976, 3.561, 20.525], [1.793, 4.994, 22.413], [10.544, 9.129, 22.706], [1.794, 7.715, 22.22], [3.492, 4.876, 18.887], [10.56, 8.804, 20.58], [10.547, 7.762, 24.182], [3.542, 7.764, 24.176], [8.792, 1.218, 23.798], [3.541, 2.516, 24.168], [10.299, 5.466, 16.884], [3.586, -0.406, 18.809], [10.542, 2.514, 24.173], [5.292, -0.255, 22.409], [7.395, 1.156, 19.833], [9.401, 8.522, 15.988], [9.248, 4.965, 14.353], [3.476, 3.602, 20.534], [5.266, 7.398, 20.174], [1.231, 2.115, 16.772], [5.294, 4.998, 22.405], [10.537, 1.001, 20.332], [7.04, 2.515, 24.164], [5.217, 3.49, 18.586], [3.54, 9.132, 22.702], [7.004, -0.438, 18.558], [3.547, 5.321, 24.221], [7.519, 6.527, 17.393], [8.794, -0.258, 22.414], [3.55, 6.333, 20.428], [8.755, 8.858, 18.721], [10.228, 2.266, 18.232], [3.542, 0.075, 24.224], [5.296, 0.768, 18.474], [1.79, -0.257, 22.415], [5.29, 2.471, 22.209], [7.042, 9.132, 22.701], [5.234, 8.716, 18.634], [7.044, 5.321, 24.22], [5.208, 8.7, 14.496], [8.798, 2.466, 22.212], [8.795, 4.994, 22.409], [8.91, 2.518, 20.014], [5.416, 2.131, 20.07], [5.291, 1.221, 23.794], [5.295, 6.468, 23.799], [10.543, 5.319, 24.225], [10.544, 3.881, 22.697], [1.862, 3.485, 18.466], [1.794, 6.466, 23.804], [7.552, 9.802, 14.048], [7.045, 7.763, 24.173], [3.53, 8.869, 20.524], [5.293, 7.72, 22.217], [7.04, 0.075, 24.222], [1.755, 7.488, 20.093], [1.656, 7.745, 14.26], [8.182, 5.005, 9.792], [6.424, 5.472, 11.754], [1.793, 8.873, 18.615], [6.06, 2.357, 12.26], [6.75, 9.22, 16.692], [0.802, 1.921, 12.305], [3.593, 1.066, 20.306], [3.968, 0.011, 14.644], [8.439, 1.93, 13.697], [8.499, 0.473, 17.377], [1.86, 6.047, 18.643], [10.299, 6.353, 19.949], [10.493, -0.298, 18.602], [9.031, 0.124, 15.318], [2.892, 5.822, 14.136], [3.863, 9.636, 16.573], [8.94, 6.562, 15.795], [10.388, 3.511, 13.5], [4.9, 3.181, 16.085], [5.104, 6.131, 18.422], [0.884, 5.498, 12.167], [8.719, 4.207, 18.822], [6.648, 4.221, 16.576], [1.994, 0.913, 18.428], [0.498, 0.193, 16.56], [5.44, 7.719, 16.577], [1.569, 4.256, 14.535]]}, "run_times": ["melt and quench of 2 cells with the learned potential PET-MAD, 64 runs (172 atoms): 2,159 to 5,336 s each on 4 vCPUs (AMD EPYC, Intel Xeon).", "r²SCAN relaxation, 128 runs (172 atoms): 265 to 5,356 s each on 16 vCPUs (AMD EPYC, Intel Xeon).", "HSE06 single point, 4 runs (172 atoms): 489 to 1,378 s each on 16 vCPUs (AMD EPYC, Intel Xeon)."]}